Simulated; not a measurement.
{"step": "SiHF3* → SiHF2* + F*", "face": "TaSi₂(10-12)", "about": "Part of a network of reactions for the thermal atomic layer deposition of TaSi2 on itself. The slab was cut from the crystal at rev-vdW-DF2's lattice (a = 4.800, c = 6.586 Å), and is 7.6 Å thick, with its lowest 52% of atoms held and Si outermost. In rev-vdW-DF2 it had the lowest surface energy of 24 endings of 6 low-index faces that aren't polar, each in its smallest cell, at chemical potentials midway between those of the film's equilibria with its two neighbouring solids. In rev-vdW-DF2's tests of this slab with Cl, CO and an adatom, a finer k-mesh than the energies' moved an energy of adsorption by up to 0.009 eV (0.6%), a wider cell (where the site was the same) by 0.01 eV (0.7%), and more held layers by 0.06 eV (3.8%), where the percentages are of those energies' mean size.", "method": "Plane-wave PAW DFT in our DFT code. rev-vdW-DF2 made the structures and vibrations, from starts that learned potentials proposed, and r²SCAN+rVV10, optB88-vdW and RPBE are single points on those structures. optB88-vdW is close kin to rev-vdW-DF2, so their agreement shows little, and RPBE has no dispersion, so it binds large fragments too weakly. A star marks what is adsorbed. Each fragment is alone in its cell on a clean face, where a film that grows is crowded and rough. Energies are electronic, with no zero-point energy unless they say so. The slab is Ta27Si60, with its lowest 45 atoms held, in a cell of 1.53 nm² by 25 Å, with a dipole correction. Its k-mesh is 2×2 shifted for structures and 3×3 shifted for energies, which are extrapolated from a Gaussian smearing of 0.2 eV. Each energy had a search for lower electronic states. rev-vdW-DF2's also tested for a magnet, and the other methods have spin only where it found one. Wavenumbers are with the slab held still, so by the reduced mass the stretch of a bond to one of its atoms is too low, by up to about half where that atom is much the lighter. Reactants and products are each at their lowest found, and apart, from runs that aren't among those timed here. For a metal complex that any cycle doses, a whole silane, H2, O2, O3 and N2O, that is only among the forms in which it lands from the gas. Free molecules and solids were relaxed in rev-vdW-DF2 too, in cells and meshes of their own, and each method has one cutoff for them and the slab. Atoms count as bonded within 1.22 times the sum of their covalent radii plus 0.1 Å, and hollows of different stacking aren't told apart.", "search": "The learned potential PET-MAD began 18 scans and 40 guesses with the bonds half made, and refined the lowest, which it also tried at 24 other places. Another learned potential climbed from 32 copies of the lowest tops. DFT tried 2 of the lowest paths, and a lower one may exist. Moves between sites and conformers are taken to be faster than the step. One calculator jumped between all these structures, which is the likely cause of any warning on its trajectory's energy.", "known_errors": ["Against 15 barriers of small molecules on Ru, Rh, Ir and NiAl, derived from measurements (three are those of functionals that match molecular beams, one of them RPBE), the mean absolute error was 0.41 eV (46% of the mean size) in rev-vdW-DF2, 0.50 (55%) in r²SCAN+rVV10, 0.35 (39%) in optB88-vdW and 0.16 (18%) in RPBE. On average rev-vdW-DF2 put the 7 from the gas 0.56 eV (77%) too low, the 5 splittings on the surface 0.29 eV (31%) too low and the 3 recombinations 0.28 eV (22%) too high. In rev-vdW-DF2, 29 differences between them of over 0.2 eV (0.87 on average) were 58% off, and 86% had the right sign. So rev-vdW-DF2 missed our pass mark (0.2 eV and 25%, with differences under 50% off and 85% right in sign). RPBE met it. Trends between faces are barely tested. No measured case had a halogen, a precursor or a large ligand, or was on Mo or a silicide.", "A random 162 steps were searched again on PET-MAD alone, about three times as hard and from another seed. In rev-vdW-DF2 its top was over 0.1 eV lower (about 14% of a typical barrier) in 24, and that much higher in 11. Only 10 of the lower ones were converged saddles that lead to the products, and those were at most 0.5 eV lower.", "As a test of the program alone, VASP made r²SCAN+rVV10 single points on the same structures for 1099 steps of smaller fragments without spin. Its barriers differed from our DFT code's by a mean 0.004 eV (0.6% of their mean size), and by at most 0.03."], "outcome": "The top is a saddle that was converged on DFT's forces, with a negative curvature along its mode. DFT relaxations from its two sides gave the structures before and after it. Those could stop at 0.05 eV/Å, so either may be a shelf and no true minimum.", "reaction_energy_eV": {"rev-vdW-DF2": -0.19, "r²SCAN+rVV10": -0.16, "optB88-vdW": -0.06, "RPBE": 0.12, "range": "0.31 eV, 234% of their mean size (0.13 eV without RPBE)", "signs": "differ, but only by RPBE's"}, "in_rev-vdW-DF2": {"apart": {"SiHF3*": "no bond to the slab", "F*": "F to 1 Si", "SiHF2*": "Si to 1 Si and 2 Ta; H to 1 Ta"}, "along_the_path": {"before": {"eV_against_the_top_on_the_structures_mesh": -0.76, "parting_Si2–F5_Å": 1.59, "bonded": "no bond to the slab"}, "top": {"eV_against_the_top_on_the_structures_mesh": 0.0, "parting_Si2–F5_Å": 1.74, "bonded": "Si to 1 Si; F to 1 Ta"}, "after": {"eV_against_the_top_on_the_structures_mesh": -0.25, "parting_Si2–F5_Å": 2.79, "bonded": "Si to 1 Si; F to 1 Ta"}}, "at_the_top": {"bonds_to_the_slab_Å": {"Si2–Si(s)": [2.67], "F5–Ta(s)": [2.27]}, "own_bonds_Å": {"F1–Si2": 1.6, "Si2–H3": 1.5, "Si2–F4": 1.61, "Si2–F5": 1.74}, "bader_charge_e": -0.35, "bader_charges_e": {"Si2": 2.82, "H3": -0.6, "F4": -0.85, "F5": -0.87}, "work_function_eV": {"clean": 4.94, "with_it": 5.38}, "d_band_centre_of_the_bonded_atoms_when_clean_eV": 0.62, "largest_move_of_a_slab_atom_Å": 0.11, "wavenumbers_cm-1": "65i 16 30 69 86 172 264 323 412 486 745 814 839 895 2055", "structure_Å": "F1 0.00 0.00 3.50; Si2 -0.76 0.87 2.39; H3 -2.16 0.40 2.64; F4 -0.96 2.42 2.78; F5 0.73 1.22 1.56; Si(s) -1.44 -0.17 0.02; Ta(s) 0.93 1.04 -0.69"}}, "notes": ["SiHF3* is taken as it lands from the gas, with no full bond from its Si to the slab. A form with one may be much lower, and may be the one in which it lands on another face."], "run_times": ["a search for a fragment's poses with the learned potential PET-MAD (92 atoms): 400 s on 16 vCPUs (AMD EPYC).", "a search for a step's saddles with the learned potential PET-MAD (92 atoms): 1,177 s on 16 vCPUs (AMD EPYC).", "rev-vdW-DF2 search for a saddle and its ends in our DFT code, with the learned potential PET-MAD choosing the steps, 2 runs (92 atoms): 735 to 947 s each on 16 vCPUs (AMD EPYC).", "rev-vdW-DF2 relaxation of a slab in our DFT code (87 atoms): 36 s on 16 vCPUs (AMD EPYC).", "rev-vdW-DF2 single point on a slab in our DFT code, with a search for lower electronic states, 3 runs (87 to 92 atoms): 24 to 428 s each on 16 vCPUs (AMD EPYC).", "r²SCAN+rVV10 single point on a slab in our DFT code, with a search for lower electronic states, 2 runs (87 to 92 atoms): 135 to 274 s each on 16 vCPUs (AMD EPYC).", "optB88-vdW single point on a slab in our DFT code, with a search for lower electronic states, 2 runs (87 to 92 atoms): 43 to 100 s each on 16 vCPUs (AMD EPYC).", "RPBE single point on a slab in our DFT code, with a search for lower electronic states, 2 runs (87 to 92 atoms): 48 to 88 s each on 16 vCPUs (AMD EPYC).", "searches for saddles and their ends with a learned potential, and not DFT (92 atoms): 28 s on one shared H100.", "rev-vdW-DF2 force constants of an adsorbate by finite differences in our DFT code (92 atoms): 932 s on 16 vCPUs (AMD EPYC)."]}